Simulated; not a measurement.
{"formula": "Fe2(OH)3Cl", "space_group": "C2/m", "property": "surface energy and band edges", "of": {"face": "(1 1 -1)", "terminations": ["Cl, with OH at 0.11 Å beneath it as cut", "O2H2, with 2 Fe at 0.31 Å beneath it as cut"]}, "method": {"name": "r²SCAN+U (U = 2.5 eV on Fe) on a slab, with HSE06 for the band edges that are marked so", "program": "dft", "known_error": "Magnets with a gap are untested, and on ten faces of other crystals ionisation energies were on average 0.8 eV too low in r²SCAN and 0.4 eV off in HSE06, and up to 1.7 and 1.1 too low. No slab in those tests had a U."}, "notes": ["The slab was started in the crystal's magnetic order, and no other was tried at the face.", "The moments are sizes, for each element's outermost atoms, however deep those lie. Each is within a sphere whose radius is about 0.4 of its atom's shortest bond, so a change in that bond at the face changes the value by that alone.", "The slab's two sides differ, so its energy and stress are their means, and any pair of numbers is in the order of the terminations.", "The slab is bare and stoichiometric. A learned potential (PET-OMat) chose its cut and starting positions, from which r²SCAN+U relaxed it, with its middle held. A reconstruction may have been missed.", "The remaining notes are on the crystal's structure and ground state.", "In our tests on oxides, the gap in r²SCAN with a U missed measured ones by 0.5 eV on average, and was about as often too wide as too narrow.", "r²SCAN+U can choose the wrong magnetic order, or give one to a crystal that really has none.", "With a U, an order of the d orbitals can distort a crystal far more than it really does."], "caution": "Some of these results are doubtful; see the notes after them.", "structure": {"cell": {"a": 10.452, "b": 7.084, "c": 6.349, "beta": 119.04}, "sites": [["Fe", "2a", 0, 0, 0], ["Fe", "2c", 0, 0, 0.5], ["Fe", "4e", 0.25, 0.25, 0], ["O", "4i", 0.2275, 0, 0.1694], ["O", "8j", 0.0328, 0.1988, 0.7652], ["H", "4i", 0.2683, 0, 0.3423], ["H", "8j", 0.0342, 0.3035, 0.2747], ["Cl", "4i", 0.2888, 0, 0.7265]], "relaxed_in": "r²SCAN+U (U = 2.5 eV on Fe)", "starting_structure": "a calculated one from the Materials Cloud three-dimensional crystals database, as copied in the data set Massive Atomic Diversity", "slab": {"atoms": 90, "thickness_A": 23.5, "surface_cell": {"a": 6.31, "b": 6.93, "gamma": 88.2}}}, "values": {"mean_surface_energy_J_per_m2": 0.41, "ionisation_energy_eV": [5.03, 4.89], "electron_affinity_eV": [2.46, 2.32], "ionisation_energy_hse06_eV": [5.21, 5.08], "electron_affinity_hse06_eV": [2.14, 2.0], "mean_tensile_surface_stress_averaged_over_directions_N_per_m": 0.6, "outer_atoms_move_out_from_slab_middle_A": [{"Cl": -0.04}, {"O": 0.04, "H": -0.01}], "moment_within_spheres_of_topmost_atoms_μB": [{"Fe": 3.35}, {"Fe": 3.38}], "their_moment_within_spheres_in_the_crystal_μB": [{"Fe": 3.45}, {"Fe": 3.46}]}, "ground_state": {"method": "r²SCAN+U", "program": "dft", "energy_above_hull_meV_per_atom": 0, "magnetic_order": "ferrimagnetic"}, "notes_on_the_results": {"notes": ["Those differ slightly, which adds to the error of any difference between the runs, and can by itself fail a check.", "In HSE06 the crystal and the slab may have their open shells in different states, so its band edges are less sure.", "The cut breaks 6.9 Fe–O (2.09 to 2.20 Å) and 2.3 Fe–Cl (2.65 Å) bonds per nm², besides 4.6 H–Cl (2.32 to 2.34 Å) contacts, for the two new faces together.", "In the slab's middle, the orbitals that have a U started from the crystal's own filling. Near its faces they went on from a thinner slab's, which had started from that too. The free atoms were slightly shaken. Some or all of the outer Fe ions ended in another filling than the crystal's. The outer ions' other fillings weren't searched, and one may lie lower.", "The remaining notes are on the crystal's structure and ground state.", "The crystal's relaxation began in space group R-3m with 18 atoms in the primitive cell, and didn't keep that symmetry.", "Its opposed Fe moments are equal, as in an antiferromagnet, and it counts as ferrimagnetic only because no symmetry relates their sites."]}, "run_times": {"this_property": ["The learned potential PET-OMat, first guess at the structure, which DFT may not use (18 atoms): 7 s on 4 vCPUs (AMD EPYC).", "The learned potential PET-OMat, screening and relaxations of candidate slabs, 3 runs (at most 96 atoms): from 2.1 min (1 face) to 9.9 min (12 faces) on 16 vCPUs (AMD EPYC), summing to 18 min.", "r²SCAN+U single point, 11 runs (spin-polarised): from 14 s (54 atoms, 4 k-points, cell with vacuum) to 13 min (90 atoms, 12 k-points, cell with vacuum) on 16 vCPUs, summing to 28 min.", "r²SCAN+U single point, 2 runs (18 atoms, 72 k-points, spin-polarised): 28 to 45 s each on 4 vCPUs (Intel Xeon).", "r²SCAN+U relaxation in a fixed cell, 7 runs (spin-polarised): from 28 s (18 atoms, 72 k-points, 6 steps) to 4.4 min (108 atoms, 6 k-points, cell with vacuum, 9 steps) on 16 vCPUs, summing to 15 min.", "r²SCAN+U single point with band energies, 3 runs (spin-polarised, cell with vacuum): from 3.8 min (108 atoms, 8 k-points, bands at 17 k-points) to 4.3 min (90 atoms, 12 k-points, bands at 20 k-points) on 16 vCPUs, summing to 12 min.", "r²SCAN+U single point with band energies (18 atoms, 36 k-points, bands at 1 k-point, spin-polarised): 17 s on 4 vCPUs (Intel Xeon).", "HSE06 single point with band energies (18 atoms, 36 k-points, bands at 3 k-points, spin-polarised): 2.0 min on 16 vCPUs (Intel Xeon).", "HSE06 single point, with its SCF unconverged, 2 runs (4 k-points, spin-polarised, cell with vacuum): 3.7 min (54 atoms) and 12 min (72 atoms) on 16 vCPUs (AMD EPYC).", "HSE06 single point (54 atoms, 4 k-points, spin-polarised, cell with vacuum): 76 min on 16 vCPUs (Intel Xeon).", "r²SCAN+U relaxation in a fixed cell, with its SCF unconverged (54 atoms, 9 k-points, spin-polarised, cell with vacuum): 13 min on 16 vCPUs (Intel Xeon).", "r²SCAN+U relaxation in a fixed cell (54 atoms, 9 k-points, spin-polarised, cell with vacuum, 16 steps): 62 min on 32 vCPUs (Intel Xeon).", "r²SCAN+U relaxation in a fixed cell (72 atoms, 6 k-points, spin-polarised, cell with vacuum, 10 steps): 65 min on 16 vCPUs (Intel Xeon).", "HSE06 single point, unfinished (72 atoms, 4 k-points, spin-polarised, cell with vacuum): 6.3 h on 16 vCPUs (Intel Xeon).", "Together these used 199 vCPU-hours.", "These runs were for 3 cuts of its faces together."]}}